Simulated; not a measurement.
{"formula": "SnSe2", "space_group": "P-3m1", "property": "point defect", "of": {"defect": "interstitial H"}, "method": {"name": "r²SCAN+rVV10 supercell at one k-point, searched from several starting structures in PBEsol, corrected for its size, and set against HSE06's band edges", "program": "VASP 6.6.1, with our DFT code for the band edges and the permittivity, and pydefect 0.10.1 for the correction", "known_error": "Hydrogen's levels were 0.07 eV from measured ones on average in eight semiconductors; formation energies were 0.5 eV off for Schottky and Frenkel pairs, nearly all in halides, and a like calculation of neutral oxygen vacancies was 0.8 eV off."}, "notes": ["Charges from +1 to −1 were calculated, in a supercell of 54 atoms whose images lie 11.5 Å apart. There, at one mean-value k-point, away from Γ, VASP relaxed ten defect structures with PBEsol, and then, with r²SCAN+rVV10, the best at each charge that the defect held. A relaxation stops, often at its first step in the second functional, once it is predicted to gain under 4 meV more in the first or 8 meV in the second, and that gain is counted. One that runs out of steps may have up to 50 meV left. The size correction (after Kumagai and Oba) uses a static permittivity of 8 to 21 by axis.", "H₂ is taken as no richer than at 1000 K and 1 bar, and all else is at 0 K.", "Only the nearest neighbours are listed, so longer bonds may be left out."], "caution": "The crystal's structure or ground state is in some doubt; see the notes after the results.", "structure": {"cell": {"a": 3.825, "c": 6.232}, "sites": [["Sn", "1a", 0, 0, 0], ["Se", "2d", "1/3", "2/3", 0.2529]], "relaxed_in": "r²SCAN+rVV10", "starting_structure": "a measured one from the Crystallography Open Database"}, "values": {"host_band_gap_eV": 1.3, "stable_charges": [1, 0], "transition_levels": [{"charges": "+1/0", "above_valence_band_eV": 1.28, "below_conduction_band_eV": 0.02, "kind": "shallow donor"}], "formation_energy_with_fermi_level_at_valence_band_top_eV": {"+1": 0.17, "0": 1.45}, "formation_energy_with_fermi_level_in_mid_gap_eV": 0.82, "growth_for_these_energies": {"favours_the_defect": "most", "chemical_potentials_from_elements_at_0_K_eV": {"H": -0.71}, "in_equilibrium_with": ["H₂ gas at 1000 K and 1 bar"]}}, "ground_state": {"method": "r²SCAN+rVV10", "program": "our DFT code", "energy_above_hull_meV_per_atom": 0, "magnetic_order": "none"}, "notes_on_the_results": {"notes": ["Aligned by the mean electrostatic potential, HSE06's valence-band top lies 0.24 eV below r²SCAN+rVV10's, and its conduction-band bottom 0.16 eV above r²SCAN+rVV10's, whose gap is 0.90 eV with the supercell's settings. These values leave out spin–orbit coupling, which narrows the ground state's gap by 0.03 eV. Unless it is said below, a deep level stays put while those edges move, so its depth changes by that edge's shift.", "The level (+1/0) is shallow: no deeper state of its electron was found by a search that began in PBEsol, and a hydrogen-like model with a calculated band mass of 0.34 free-electron masses binds it by roughly 0.02 eV.", "At a charge of +1, it has 1 Se at 1.55 Å.", "The remaining notes are on the crystal's structure and ground state.", "At its size, the gap in r²SCAN+rVV10 is typically 20 to 40% too narrow, by our tests, and can be under half the real one."]}, "run_times": {"this_property": ["Our DFT code, r²SCAN single point, 2 runs (3 atoms): 4 s (144 k-points) and 5 s (576 k-points) on 4 vCPUs (AMD EPYC).", "Our DFT code, r²SCAN single point with band energies, 4 runs (3 atoms): from 4 s (320 k-points, bands at 36 k-points) to 6 s (320 k-points, bands at 192 k-points) on 4 vCPUs (AMD EPYC), summing to 19 s.", "Our DFT code, HSE06 single point with band energies (3 atoms, 240 k-points, bands at 5 k-points): 42 s on 16 vCPUs (AMD EPYC).", "Our DFT code, r²SCAN DFPT Γ-point phonons, permittivity and Born charges with their ground state (3 atoms, 320 k-points, 320-point k-mesh for the density and further k-points of its own for the field's response): 48 s on 4 vCPUs (AMD EPYC).", "pydefect, finite-size charge corrections, 10 runs: 2 to 3 s each on 4 vCPUs, summing to 21 s.", "Its runs, timed or not, include those on the perfect crystal, and any on an element, but not those behind its hull of competing phases."]}}